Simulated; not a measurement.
{"formula": "MgMoO4·H2O", "space_group": "P-1", "property": "point defect", "of": {"defect": "Cl on O's site", "site": ["O", "2i", 0.4085, 0.0295, 0.2173]}, "method": {"name": "r²SCAN supercell at one k-point, searched from several starting structures in PBEsol, corrected for its size, and set against HSE06's band edges", "program": "VASP 6.6.1, with our DFT code for the band edges and the permittivity, and pydefect 0.10.1 for the correction"}, "notes": ["Only the nearest neighbours are listed, so longer bonds may be left out.", "The remaining notes are on the crystal's structure and ground state.", "In a wide-gap oxide of Ti, V, Nb, Ta, Mo or W, the gap in r²SCAN is typically 0 to 15% below the measured edge of absorption, by our tests."], "caution": "Some of these results are doubtful; see the notes after them.", "values": {"stable_charges": null, "transition_levels": null, "formation_energy_with_fermi_level_at_valence_band_top_eV": null, "formation_energy_with_fermi_level_in_mid_gap_eV": null}, "structure": {"cell": {"a": 5.656, "b": 5.832, "c": 6.889, "alpha": 100.8, "beta": 95.12, "gamma": 106.34}, "sites": [["Mg", "2i", 0.1405, 0.2092, 0.1937], ["Mo", "2i", 0.2449, 0.3787, 0.7489], ["O", "2i", 0.1202, 0.1386, 0.8758], ["O", "2i", 0.1428, 0.2687, 0.4944], ["O", "2i", 0.1425, 0.6342, 0.8303], ["O", "2i", 0.4085, 0.0295, 0.2173], ["O", "2i", 0.4243, 0.5292, 0.2066], ["H", "2i", 0.3691, 0.8525, 0.1895], ["H", "2i", 0.424, 0.9057, 0.8126]], "relaxed_in": "r²SCAN", "starting_structure": "a measured one from the Crystallography Open Database"}, "ground_state": {"method": "r²SCAN", "program": "our DFT code", "energy_above_hull_meV_per_atom": 0, "magnetic_order": "none"}, "notes_on_the_results": {"notes": ["Charges from +1 to −1 were calculated, in a supercell of 90 atoms whose images lie 9.8 Å apart. There, at one mean-value k-point, away from Γ, VASP relaxed 13 defect structures with PBEsol, and then, with r²SCAN, the best at each charge that the defect held. A relaxation stops, often at its first step in the second functional, once it is predicted to gain under 4 meV more in the first or 8 meV in the second, and that gain is counted. One that runs out of steps may have up to 50 meV left. The size correction (after Kumagai and Oba) uses a static permittivity of 5.4 to 7.4 by axis. Of three sites it is on the one that is lowest at a charge of +1, by 0.34 and 0.64 eV in PBEsol. Its other charges were started only there, and on another site its levels may differ. Of the five sites that O has, only three were calculated.", "The band edges are HSE06's, by our DFT code, 5.7 eV apart. Aligned by the mean electrostatic potential, HSE06's valence-band top lies 0.74 eV below r²SCAN's, and its conduction-band bottom 0.38 eV above r²SCAN's, whose gap is 4.57 eV with the supercell's settings. Unless it is said below, a deep level stays put while those edges move, so its depth changes by that edge's shift.", "The defect's levels aren't settled, since at a charge of 0 a run didn't finish or didn't settle.", "The study goes on without counting those runs of the defect, so none of the numbers below is settled. As the Fermi level rises through the gap, the defect's charge goes from +1 to 0. (+1/0) lies 3.26 eV above the valence-band top and 2.43 eV below the conduction-band bottom: its electron traps itself on a single Mo (one with 4 O neighbours). That comes from the closed shell's own orbital, counted from the band edge, which avoids the self-interaction that spreads such a carrier. This level moves with that edge, so HSE06's shift is no part of its depth. A missing state could only deepen the donor level.", "At a charge of +1, it has 2 H at 1.86 to 2.00 Å and 1 Mg at 2.54 Å, where O had 2 H at 0.97 Å and 1 Mg at 2.08 Å, and lies 0.7 Å off the site, and one H atom has moved 1.2 Å away from the defect's site. At a charge of 0 the defect has the trapped electron. 71% of its orbital is on one Mo, with 18% in all on two O nearby. The Mo's 4 bonds to O, of 1.71 to 1.88 Å, lengthen by between 0.02 and 0.08 Å.", "Formation energy, not settled: 0.89 eV with the Fermi level in mid-gap (−1.96 eV at the valence-band top and 1.31 eV at the conduction-band bottom), under the conditions of growth that favour the defect most, with chemical potentials, counted from the elements at 0 K, of −1.20 eV for Cl and −1.81 eV for O, in equilibrium with Cl₂ gas at 1000 K and 1 bar, H₂ gas at 1000 K and 1 bar and solid MgMoO₄ from the Materials Project. Where the energy is below zero, the defect would form until it had moved the Fermi level.", "At a charge of 0 the defect can capture a hole from the valence-band top, which frees 3.26 eV. Its luminescence isn't settled, since its levels aren't, so these numbers are only for information. The atoms then move, by 2.1 amu^½ Å in mass-weighted distance, and give 1.16 eV to phonons, so the emission peaks at 2.11 eV. Of that relaxation, 0.36 eV is the correction for the cell's size, mostly for the ions' polarisation beyond it. The motion and its forces are only those within the cell. By the forces that set off that motion, the phonons' mean energy is 103 meV, and so the Huang–Rhys factor is 11. That makes the band 0.82 eV wide at half its height in the cold, and 0.83 eV at 300 K. The two states' parabolas cross 0.96 eV up, which is the classical barrier to capture without light. Any error in HSE06's gap passes into these energies."], "on_the_method": {"known_error": "Twenty donors' levels were 0.15 eV from measured ones on average, but the seven deeper than 0.1 eV were 0.4 off and the worst 1.4; formation energies were 0.5 eV off for Schottky and Frenkel pairs, nearly all in halides, and a like calculation of neutral oxygen vacancies was 0.8 eV off."}}, "run_times": {"this_property": ["Our DFT code, r²SCAN single point (18 atoms, 48 k-points): 9 s on 4 vCPUs (AMD EPYC).", "Our DFT code, HSE06 single point with band energies (18 atoms, 30 k-points, bands at 4 k-points): 66 s on 16 vCPUs (AMD EPYC).", "Our DFT code, r²SCAN single point with band energies (18 atoms, 100 k-points, bands at 4 k-points): 9 s on 16 vCPUs (AMD EPYC).", "Our DFT code, r²SCAN DFPT Γ-point phonons, permittivity and Born charges with their ground state (18 atoms, 48 k-points, further k-points of its own for the field's response): 34 s on 16 vCPUs (AMD EPYC).", "pydefect, finite-size charge corrections, 18 runs: 2 to 5 s each on 4 vCPUs (AMD EPYC), summing to 47 s.", "Its runs, timed or not, include those on the perfect crystal, and any on an element, but not those behind its hull of competing phases."]}}